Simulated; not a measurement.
{"formula": "Tl2ReOCl5", "space_group": "I4mm", "property": "relaxed structure and formation energy", "method": {"name": "r²SCAN+rVV10", "program": "our DFT code"}, "notes": ["A learned potential took the relaxation's first steps, and DFT finished it. No distortion of lower symmetry was looked for, except any that an order of spins or orbitals brings, so the crystal may be unstable against one.", "The values with spin–orbit coupling rest on a further run, with no atom moved. All the others leave it out. In our tests on six compounds, our DFT code and VASP differed by 0.01 eV per atom on average in the coupling's effect on the formation energy.", "The hull is built from a list of measured and predicted phases of these elements, in the same method. Most of those were relaxed by a learned potential and then loosely by DFT, which in a few left the potential's cell as it was.", "In our tests the cohesive energies of 22 transition metals missed by 0.4 eV per atom on average, and a compound carries its elements' errors in proportion.", "Without spin–orbit coupling, which lowers free atoms of Tl, Pb, Bi and Po, the cohesive energy is too high.", "A label such as Cl1 counts that element's sites, in the structure's order.", "The formation energy is relative to hcp Tl, hcp Re, O₂ molecules and Cl₂ molecules.", "Our list of phases has no other structure of this formula, so none was compared."], "caution": "Some of these results are doubtful; see the notes after them.", "structure": {"cell": {"a": 7.042, "c": 8.934}, "sites": [["Tl", "4b", 0, 0.5, 0], ["Re", "2a", 0, 0, 0.2284], ["O", "2a", 0, 0, 0.0406], ["Cl", "2a", 0, 0, 0.5014], ["Cl", "8c", 0.2383, 0.2383, 0.2527]], "relaxed_in": "r²SCAN+rVV10", "before_relaxation": {"source": "a calculated one from the Alexandria database", "space_group": "I4mm", "cell": {"a": 7.359, "c": 9.189}, "sites": [["Tl", "4b", 0, 0.5, 0], ["Re", "2a", 0, 0, 0.238], ["O", "2a", 0, 0, 0.0523], ["Cl", "2a", 0, 0, 0.5039], ["Cl", "8c", 0.2302, 0.2302, 0.2591]]}}, "values": {"formation_energy_eV_per_atom": -1.181, "energy_above_hull_meV_per_atom": 68, "cohesive_energy_eV_per_atom": 3.64, "band_gap_eV": 0.87, "gap_is_direct": false, "least_direct_gap_eV": 1.07, "density_g_per_cm3": 5.91, "volume_Å3_per_atom": 24.61, "magnetic_order": "none", "formation_energy_with_spin_orbit_eV_per_atom": -1.136, "band_gap_with_spin_orbit_eV": 0.78, "least_direct_gap_with_spin_orbit_eV": 1.08, "dimensions_of_bonding": 3, "is_polar": true, "nearest_neighbours_Å": {"Re–O": 1.68, "Re–Cl": 2.38, "Tl–Cl": 3.33}, "neighbours": {"Tl": "10 Cl (4 at 3.33, 4 at 3.36 and 2 at 3.52 Å)", "Re": "1 O at 1.68 Å and 5 Cl (4 at 2.38 and 1 at 2.44 Å) [ReOCl₅ octahedron, uneven bonds, angles 85 to 95°]", "O": "1 Re at 1.68 Å", "Cl1": "1 Re at 2.44 Å and 4 Tl at 3.52 Å", "Cl2": "1 Re at 2.38 Å and 4 Tl (2 at 3.33 and 2 at 3.36 Å)"}, "shortest_distances_of_other_pairs_Å": {"Tl–O": 3.54}, "lowest_mixture_of_other_formulas": [{"formula": "Tl2ReCl6", "space_group": "Fm-3m", "share_of_atoms": 0.667, "formation_energy_eV_per_atom": -1.159, "structure_is_from": "Alexandria"}, {"formula": "Tl2Cl3", "space_group": "Pnma", "share_of_atoms": 0.185, "formation_energy_eV_per_atom": -1.147, "structure_is_from": "the Materials Project"}, {"formula": "ReO3", "space_group": "Im-3", "share_of_atoms": 0.148, "formation_energy_eV_per_atom": -1.776, "structure_is_from": "the Materials Project"}], "energy_above_that_mixture_meV_per_atom": 68}, "notes_on_the_results": {"notes": ["Through its 10 Cl, Tl shares faces with 6 Tl and 2 Re, edges with 2 Re, and corners with 10 Tl. Through its 1 O and 5 Cl, Re shares faces with 4 Tl, and edges with 4 Tl.", "No moments survive from a start with parallel spins.", "The band gap is indirect, from the zone-boundary point k = (0.5, 0.5, 0) to Γ. The least direct gap lies at the zone-boundary point k = (0.5, 0.5, 0). Here k is in the reciprocal axes of the conventional cell.", "At its size, the gap in r²SCAN+rVV10 is typically 20 to 40% too narrow, by our tests, and can be under half the real one."], "on_the_method": {"known_error": "On compounds with a large volume per atom in our tests, it missed measured formation enthalpies by 0.06 eV per atom and volumes by 1.7% on average. Its competing phases and elements may have used any of our builds. Put on one zero, their energies agreed within 0.13 meV per atom in nine of ten, but about one magnetic run in fifty ended in another state."}}, "run_times": {"relaxation_and_ground_state": ["The learned potential PET-MAD, first guess at the structure, which DFT may not use (9 atoms): 10 s on 4 vCPUs (AMD EPYC).", "Our DFT code, r²SCAN+rVV10 single point, 3 runs (9 atoms): from 10 s (75 k-points) to 26 s (75 k-points, spin-polarised) on 4 vCPUs (Intel Xeon), summing to 58 s.", "Our DFT code, r²SCAN+rVV10 relaxation (9 atoms, 72 k-points, 8 steps): 30 s on 4 vCPUs (Intel Xeon).", "Our DFT code, r²SCAN+rVV10 relaxation (9 atoms, 192 k-points, 2 steps): 6 s on 16 vCPUs (Intel Xeon).", "Our DFT code, r²SCAN+rVV10 single point with band energies, 2 runs (9 atoms, 5×5×5 k-mesh): 18 s (bands at 10 k-points) and 24 s (bands at 59 k-points) on 4 vCPUs (Intel Xeon).", "Our DFT code, r²SCAN+rVV10+SOC single point with band energies (9 atoms, 75 k-points, bands at 9 k-points): 11 s on 16 vCPUs (Intel Xeon).", "Together these used 14 vCPU-minutes."]}}